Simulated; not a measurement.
{"formula": "LaMg3Sb3", "space_group": "R-3", "property": "Seebeck coefficient against doping and temperature", "of": {"carriers": "holes"}, "method": {"name": "Boltzmann equation at a constant relaxation time, on r²SCAN's bands with spin–orbit coupling and without rVV10", "program": "The DFT code and BoltzTraP2 26.3.1", "known_error": "In our tests on 18 doped crystals with gaps under 1 eV in r²SCAN, it missed 76 measured coefficients by 24 μV/K in the median, and nine in ten by under 100."}, "notes": ["BoltzTraP2 interpolated the bands from 361 k-points that symmetry leaves distinct, and misses further points near the edges by about 2 meV.", "Each mass is that of one parabolic band with as many holes and the same conductivity or Seebeck coefficient. Those are of the holes alone, and count the undoped crystal's own among them.", "The values without an axis are for grains of all orientations side by side.", "While one sign of carrier conducts, the coefficient depends on how the relaxation time changes with energy, and not on its length. The second set of values has scattering in proportion to the density of states, which in doped crystals missed measurements by more, nearly always falling short, and sometimes had the wrong sign.", "Doping only moves the Fermi level in the static crystal's bands, which is crude at 10²¹ per cm³. Phonon drag and polarons are left out, and whether the crystal can be so doped or so heated isn't calculated.", "The remaining notes are on the crystal's structure and ground state.", "Without spin–orbit coupling, a narrow gap in r²SCAN+rVV10 of a compound of Sb, Te, Hg or Tl can be too wide as well as too narrow.", "With spin–orbit coupling a gap in r²SCAN+rVV10 is usually too narrow, so it needn't be nearer the real one than the gap without."], "caution": "Some of these results are doubtful; see the notes after them.", "values": {"net_doping_per_cm3": [1e+18, 1e+19, 1e+20, 1e+21], "seebeck_coefficient_microvolt_per_K": {"300 K": [376, 193, 81, 28], "600 K": [498, 306, 150, 52], "900 K": [412, 378, 203, 72]}, "seebeck_coefficient_with_scattering_by_density_of_states_microvolt_per_K": {"300 K": [304, 127, 24, -2], "600 K": [408, 216, 67, -3], "900 K": [444, 280, 110, 2]}, "seebeck_coefficient_by_axis_microvolt_per_K": {"a": {"300 K": [388, 207, 96, 27], "600 K": [520, 328, 167, 50], "900 K": [313, 394, 217, 69]}, "c": {"300 K": [368, 184, 66, 30], "600 K": [479, 286, 131, 56], "900 K": [532, 360, 187, 76]}}, "conductivity_over_relaxation_time_1e18_per_ohm_m_s": {"300 K": [0.074, 0.69, 5.3, 34], "600 K": [0.059, 0.58, 5.0, 33], "900 K": [0.067, 0.49, 4.5, 29]}, "conductivity_over_relaxation_time_by_axis_1e18_per_ohm_m_s": {"a": {"300 K": [0.043, 0.42, 3.9, 31], "600 K": [0.04, 0.4, 3.9, 29], "900 K": [0.055, 0.37, 3.6, 26]}, "c": {"300 K": [0.13, 1.2, 8.1, 42], "600 K": [0.097, 0.94, 7.2, 40], "900 K": [0.09, 0.73, 6.2, 37]}}, "undoped_seebeck_coefficient_microvolt_per_K": {"600 K": 93, "900 K": 56}, "undoped_seebeck_coefficient_with_scattering_by_density_of_states_microvolt_per_K": {"600 K": 696, "900 K": 446}, "undoped_seebeck_coefficient_by_axis_microvolt_per_K": {"a": {"600 K": -267, "900 K": -169}, "c": {"600 K": 801, "900 K": 568}}, "undoped_conductivity_over_relaxation_time_1e18_per_ohm_m_s": {"600 K": 0.0013, "900 K": 0.041}, "undoped_conductivity_over_relaxation_time_by_axis_1e18_per_ohm_m_s": {"a": {"600 K": 0.0012, "900 K": 0.043}, "c": {"600 K": 0.0013, "900 K": 0.038}}, "undoped_carriers_of_each_sign_per_cm3": {"600 K": 1.3e+16, "900 K": 4.9e+17}, "fermi_level_below_the_valence_band_top_eV": {"300 K": [-0.05, 0.02, 0.15, 0.43], "600 K": [-0.16, -0.04, 0.12, 0.42], "900 K": [-0.29, -0.13, 0.08, 0.39]}, "conductivity_mass_in_electron_masses": {"300 K": [0.38, 0.41, 0.53, 0.82], "600 K": [0.48, 0.49, 0.57, 0.87], "900 K": [0.57, 0.57, 0.63, 0.96]}, "seebeck_mass_in_electron_masses": {"300 K": [0.4, 0.42, 0.6, 0.93], "600 K": [0.52, 0.53, 0.65, 0.88], "900 K": [0.63, 0.64, 0.71, 0.83]}, "highest_power_factor_over_relaxation_time_1e10_W_per_m_K2_s": {"300 K": 3.7, "600 K": 12, "900 K": 22}, "doping_at_that_power_factor_per_cm3": {"300 K": 2e+20, "600 K": 3e+20, "900 K": 3e+20}, "seebeck_coefficient_at_that_power_factor_microvolt_per_K": {"300 K": 62, "600 K": 102, "900 K": 135}, "with_a_coefficient_of_at_least_100_microvolt_per_K": {"highest_power_factor_over_relaxation_time_1e10_W_per_m_K2_s": {"300 K": 3.1}, "doping_at_that_power_factor_per_cm3": {"300 K": 5e+19}, "seebeck_coefficient_at_that_power_factor_microvolt_per_K": {"300 K": 101}}, "gap_of_these_bands_eV": 0.92}, "structure": {"cell": {"a": 8.122, "c": 22.649}, "sites": [["La", "6c", 0, 0, 0.1662], ["Mg", "18f", 0.0041, 0.3263, 0.6221], ["Sb", "18f", 0.0027, 0.3416, 0.4174]], "relaxed_in": "r²SCAN+rVV10", "starting_structure": "a calculated one from the Alexandria database"}, "ground_state": {"method": "r²SCAN+rVV10", "program": "dft", "energy_above_hull_meV_per_atom": 0, "magnetic_order": "none"}, "notes_on_the_results": {"notes": ["The undoped crystal's own electrons and holes change the coefficient by 10 μV/K or more up to 10¹⁸ per cm³ at 900 K, and the second set's often at heavier doping and lower temperature too. Those values hang on the gap, and on giving electrons and holes the same relaxation time. r²SCAN usually makes a gap too narrow. HSE06 gives these bands a gap of 0.97 eV.", "The bands have a gap of 0.92 eV, against a gap of 1.06 eV without spin–orbit coupling. r²SCAN puts empty f bands too low and filled ones too high, so these results would be unreliable if the narrow f bands of La lay near a band edge, which this calculation doesn't tell.", "Within 0.3 eV of their top, the valence bands have maxima at Γ (one valley) and at Γ (one valley, 0.14 eV lower).", "The undoped values hang on the gap, and the coefficient above all on the assumption that electrons and holes have the same relaxation time. At 600 K they hold only for a perfect crystal, since a real one's defects can outnumber so few carriers. At 300 K the gap is too wide for the sums to give them.", "The highest power factor is sought among the dopings of 10¹⁷ to 10²¹ per cm³ that give the coefficient the carriers' own sign, and leave the Fermi level within 0.5 eV of the gap. At 300 K its coefficient is under 100 μV/K in size, so the carriers' own conduction of heat would leave a poor thermoelectric."]}, "run_times": {"this_property": ["r²SCAN single point, 2 runs (14 atoms): 7 s (25 k-points) and 15 s (98 k-points) on 4 vCPUs (AMD EPYC).", "r²SCAN single point with band energies, 2 runs (14 atoms, 25 k-points): 9 s (bands at 44 k-points) and 10 s (bands at 47 k-points) on 16 vCPUs (AMD EPYC).", "r²SCAN single point with band energies, 3 runs (14 atoms, 25 k-points): from 11 s (bands at 15 k-points) to 16 s (bands at 30 k-points) on 4 vCPUs (AMD EPYC), summing to 39 s.", "r²SCAN+SOC single point with band energies, 4 runs (14 atoms, 25 k-points): from 16 s (bands at 18 k-points) to 88 s (bands at 133 k-points) on 16 vCPUs (AMD EPYC), summing to 4.5 min.", "BoltzTraP2, band interpolation and Boltzmann transport (14 atoms, 15 bands, 361 irreducible k-points): 4 s on 4 vCPUs (Intel Xeon).", "BoltzTraP2, band interpolation and search for valleys (14 atoms, 15 bands, 361 irreducible k-points): 2 s on 4 vCPUs (Intel Xeon).", "Together these used 81 vCPU-minutes."]}}